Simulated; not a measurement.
{"formula": "GaTiSbO6", "space_group": "P4_2nm", "property": "lattice thermal conductivity", "of": {"temperature_K": 600}, "method": {"name": "the phonons' Boltzmann equation with three-phonon, four-phonon and isotope scattering, and wave-like tunnelling between branches, on forces from r²SCAN", "program": "The DFT code, phono3py 4.13 and FourPhonon 1.3, with our own scripts for the force constants", "known_error": "In our test of r²SCAN near 300 K on 7 crystals with such strongly damped phonons, it was typically a factor of 1.4 from the measured value, and mostly too low."}, "notes": ["The crystal is taken as perfectly ordered, and any mixing of its elements on one kind of site, as in a solid solution, would usually lower the conductivity, and greatly if their masses differ widely.", "The conductivity is a mean over directions, for the perfect lattice as it is at 0 K, whether or not that survives to this temperature.", "The force constants were fitted to the forces in 78 randomly displaced supercells, with Born charges found by perturbation theory with r²SCAN.", "The strongest bonds set the cubic forces' share, which says little of a loosely held atom.", "The carriers' medians are weighted by the heat that each mode carries, and that of the free path needn't be the product of the other two. These medians follow whichever modes still carry the heat, so more scattering can raise them.", "Branches are counted from the lowest at each wavevector.", "The phonons' mesh has 405 wavevectors, and a listed mode's share of the heat is that of all its equivalent wavevectors together. The modes nearest Γ also stand for the longer waves that the mesh misses, so their shares, and those of the lowest frequencies, depend on the mesh.", "Tunnelling between branches is in the conductivity, and is left out of the shares of the heat and of the medians.", "Wavevectors q are in the reciprocal axes of the conventional cell.", "The values leave out spin–orbit coupling.", "The remaining notes are on the crystal's structure and ground state.", "The gap in r²SCAN is typically 20 to 30% too narrow, by our tests."], "caution": "Some of these results are doubtful; see the notes after them.", "values": {"conductivity_W_per_m_K": 6.4, "conductivity_by_axis_W_per_m_K": {"a": 6.1, "b": 6.1, "c": 6.9}, "isotopically_pure_conductivity_W_per_m_K": 6.4, "conductivity_in_100_nm_grains_W_per_m_K": 4.9, "conductivity_by_axis_within_one_100_nm_grain_W_per_m_K": {"a": 4.8, "b": 4.8, "c": 5.0}, "frequency_below_which_heat_is_carried_in_100_nm_grains_cm-1": {"50%": 106, "90%": 288}, "percent_of_heat_by_the_lowest_three_branches_in_100_nm_grains": 60, "lattice_thermal_diffusivity_mm2_per_s": 1.8, "isochoric_heat_capacity_MJ_per_m3_K": 3.55, "heat_carriers": {"median_free_path_nm": 20, "median_speed_km_per_s": 4.0, "median_lifetime_ps": 4.5, "percent_of_heat_capacity_that_carries_half_the_heat": 0.7}, "frequency_below_which_heat_is_carried_cm-1": {"50%": 87, "90%": 246}, "percent_of_heat_by_frequency_cm-1": {"0 to 50": 22, "50 to 100": 37, "100 to 150": 19, "150 to 200": 9, "200 to 250": 3, "250 to 300": 3, "300 to 350": 2, "over 350": 4}, "percent_of_heat_by_branch": {"1": 32, "2": 19, "3": 19, "4": 3, "5": 4, "6": 1, "7 to 54": 22}, "modes_that_carry_the_most_heat": [{"branch": 3, "at": "q = (1/9, 0, 1/5)", "equivalent_wavevectors": 8, "frequency_cm-1": 87, "speed_km_per_s": 7.9, "lifetime_ps": 6.6, "percent_of_heat": 5.1}, {"branch": 3, "at": "q = (0, 0, 1/5)", "equivalent_wavevectors": 2, "frequency_cm-1": 65, "speed_km_per_s": 8.7, "lifetime_ps": 18, "percent_of_heat": 4.4}, {"branch": 1, "at": "q = (1/9, 0, 0)", "equivalent_wavevectors": 4, "frequency_cm-1": 36, "speed_km_per_s": 4.3, "lifetime_ps": 31, "percent_of_heat": 4.4}, {"branch": 3, "at": "q = (1/9, 0, 0)", "equivalent_wavevectors": 4, "frequency_cm-1": 56, "speed_km_per_s": 6.8, "lifetime_ps": 12, "percent_of_heat": 4.2}, {"branch": 1, "at": "q = (1/9, 0, 1/5)", "equivalent_wavevectors": 8, "frequency_cm-1": 45, "speed_km_per_s": 4.0, "lifetime_ps": 17, "percent_of_heat": 3.4}, {"branch": 1, "at": "q = (1/9, 1/9, 1/5)", "equivalent_wavevectors": 8, "frequency_cm-1": 46, "speed_km_per_s": 3.5, "lifetime_ps": 20, "percent_of_heat": 2.8}, {"branch": 1, "at": "q = (1/9, 1/9, 0)", "equivalent_wavevectors": 4, "frequency_cm-1": 34, "speed_km_per_s": 2.9, "lifetime_ps": 49, "percent_of_heat": 2.7}, {"branch": 2, "at": "q = (1/9, 0, 1/5)", "equivalent_wavevectors": 8, "frequency_cm-1": 58, "speed_km_per_s": 5.2, "lifetime_ps": 7.5, "percent_of_heat": 2.5}], "heat_capacity_weighted_anharmonic_linewidth_percent_of_frequency": 4.0, "cubic_forces_at_classical_thermal_displacements_percent_of_harmonic": 19, "four_phonon_percent_of_heat_carrying_phonons_scattering": 8, "tunnelling_percent_of_conductivity": 15}, "structure": {"cell": {"a": 4.601, "c": 9.058}, "sites": [["Ga", "2a", 0, 0, 0], ["Ti", "2a", 0, 0, 0.3315], ["Sb", "2a", 0, 0, 0.6673], ["O", "4c", 0.1945, 0.1945, 0.1687], ["O", "4c", 0.1947, 0.1947, 0.4989], ["O", "4c", 0.197, 0.197, 0.8333]], "relaxed_in": "r²SCAN", "starting_structure": "a calculated one from the Alexandria database"}, "ground_state": {"method": "r²SCAN", "program": "dft", "energy_above_hull_meV_per_atom": 12, "magnetic_order": "none"}, "notes_on_the_results": {"notes": ["The conductivity would be 7% higher without four-phonon scattering, and 1% higher in the relaxation-time approximation.", "Our own correction for the longest sound waves, which phono3py's mesh samples poorly, gives 13% of the conductivity.", "The grains' walls are taken to scatter every phonon. The conductivity in grains includes 0.93 W/(m K) of tunnelling, which was calculated again with the walls' scattering added to the modes' widths. The values by axis within one grain include tunnelling.", "Tunnelling isn't calculated again for the mean values without four-phonon scattering and with one isotope of each element, but is held at 0.93 W/(m K).", "By the fitted force constants, the lowest optical mode at Γ is 108 cm⁻¹, moving the atoms mostly perpendicular to c, with 52% of its kinetic energy on Sb and 38% on Ti; and the lowest mode of the waves that double the cell, at Z, is 72 cm⁻¹, moving the atoms mostly perpendicular to c, with 39% of its kinetic energy on Sb, 23% on Ti, 20% on Ga and 18% on O. A mode can be low because its atoms are heavy, so these shares needn't show which atom is held most loosely.", "At 600 K its phonons are strongly damped. Heat then also shifts their frequencies, which is left out, and can change the value by a third or more.", "A separate calculation of its harmonic spectrum, by frozen waves, found no imaginary mode at its own wavevectors."]}, "run_times": {"this_property": ["Drawing of randomly displaced supercells: 2 s on 4 vCPUs (AMD EPYC).", "r²SCAN single point, 22 runs: from 16 s (54 atoms, 6 k-points) to 25 s (54 atoms, 2×2×2 k-mesh) on 4 vCPUs (AMD EPYC), summing to 7.6 min.", "r²SCAN single point, 60 runs: from 6 s (90 atoms, 4 k-points) to 20 s (90 atoms, 2×2×2 k-mesh) on 16 vCPUs (AMD EPYC), summing to 13 min.", "r²SCAN DFPT permittivity and Born charges with their ground state (18 atoms, 72 k-points, further k-points of its own for the field's response): 15 s on 16 vCPUs (AMD EPYC).", "phono3py and FourPhonon, phonon Boltzmann transport with three-phonon scattering and randomly sampled four-phonon processes, after a fit of force constants to given forces (18 atoms, 405 three-phonon q-points): 3.7 min on 16 vCPUs (AMD EPYC).", "Together these used 5.0 vCPU-hours."]}}